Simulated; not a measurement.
{"formula": "GeS2", "space_group": "P2_1/c", "property": "orbital make-up of the electronic states", "method": {"name": "r²SCAN+rVV10, with Löwdin's projections of the states", "program": "our DFT code", "known_error": "In our tests on 61 crystals, our DFT code and VASP agreed within 0.05 eV on a centre and 1 point on a share nine times in ten, but another choice of orbitals often changes a share by 10 to 60% of itself, and typically moves a centre by 0.1 eV, or by 0.3 for an early metal's d and 0.7 for a metal's p."}, "notes": ["Our DFT code projects the states on free atoms' orbitals, made orthogonal by Löwdin's method, and our own script averages over energy, so counts and shares are approximate.", "A shell's centre is the mean energy of the middle 80% of its filled states, over all its element's atoms, and its marks are the means around their 10% and 90% points. Its count includes its share of the bonds, so a formally empty shell has one too.", "Energies are from the valence-band top, and states are counted down to −17 eV. A shell may have gaps between its marks, so its centre is a mean and needn't be a level. Weight in a distant band can pull a mark far out, and the centre too.", "The shares of the highest filled and the lowest empty state are means over any states that are degenerate with them. Those within 0.3 eV can differ, since a flatter band nearby can outweigh that state.", "The rest of the states lies in shells that aren't named, such as most elements' outer s, or in no orbital, as between the atoms.", "The remaining notes are on the crystal's structure and ground state.", "A real form can lie above another if it is made at high pressure or temperature. DFT can also misrank two forms, as r²SCAN puts rutile above anatase, and hcp Co above bcc.", "The gap in r²SCAN+rVV10 is typically 20 to 30% too narrow, by our tests."], "caution": "The crystal's structure or ground state is in some doubt; see the notes after the results.", "structure": {"cell": {"a": 6.719, "b": 16.123, "c": 11.445, "beta": 90.79}, "sites": [["Ge", "4e", 0.1576, 0.1527, 0.279], ["Ge", "4e", 0.1734, 0.6925, 0.7761], ["Ge", "4e", 0.329, 0.1516, 0.7208], ["Ge", "4e", 0.34, 0.5025, 0.7045], ["S", "4e", 0.0732, 0.1691, 0.5998], ["S", "4e", 0.1686, 0.6772, 0.2133], ["S", "4e", 0.1763, 0.6091, 0.622], ["S", "4e", 0.2213, 0.0364, 0.3779], ["S", "4e", 0.2727, 0.1129, 0.1053], ["S", "4e", 0.3294, 0.2442, 0.8633], ["S", "4e", 0.3332, 0.0257, 0.8005], ["S", "4e", 0.4202, 0.6677, 0.9019]], "relaxed_in": "r²SCAN+rVV10", "starting_structure": "a measured one from the Crystallography Open Database"}, "values": {"filled_shells": {"Ge 4s": {"electrons_per_atom": 1.2, "centre_eV": -9.64, "lower_mark_eV": -14.5, "upper_mark_eV": -5.7}, "Ge 4p": {"electrons_per_atom": 2.2, "centre_eV": null, "lower_mark_eV": null, "upper_mark_eV": -2.1}, "S 3p": {"electrons_per_atom": 4.5, "centre_eV": -2.07, "lower_mark_eV": -5.7, "upper_mark_eV": -0.3}}, "shares_within_0.3_eV_of_the_valence_band_top_percent": {"S 3p": 98, "Ge 4p": 1, "the rest": 2}, "shares_within_0.3_eV_of_the_conduction_band_bottom_percent": {"S 3p": 46, "Ge 4s": 31, "Ge 4p": 10, "the rest": 12}, "shares_of_the_highest_filled_state_percent": {"S 3p": 98, "the rest": 2}, "shares_of_the_lowest_empty_state_percent": {"S 3p": 38, "Ge 4s": 31, "Ge 4p": 16, "the rest": 15}}, "ground_state": {"method": "r²SCAN+rVV10", "program": "our DFT code", "energy_above_hull_meV_per_atom": 8, "magnetic_order": "none"}, "notes_on_the_results": {"notes": ["Part of Ge 4p lies far down, among the s bands, which pull its lower mark down to −12.8 eV, and can pull its centre too, which comes out at −5.97 eV, so neither is given as a value.", "The remaining notes are on the crystal's structure and ground state.", "The crystal lies 8 meV per atom above another structure of this formula, a measured one (COD 1528803) in space group I-42d, whose strongest bonds, judged by their lengths, form a three-dimensional network."]}, "run_times": {"this_property": ["Our DFT code, r²SCAN+rVV10 single point with density of states (48 atoms, 36 k-points, 180-point k-mesh for the density of states): 2.8 min on 16 vCPUs (AMD EPYC)."]}}